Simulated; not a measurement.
{"formula": "VO(SO4)·3H2O", "space_group": "P2_1/c", "property": "magnetic ground state among collinear orders", "method": {"name": "r²SCAN+U+rVV10 (U = 1 eV on V)", "program": "dft", "known_error": "On oxides and halides with a U in our tests, it told rightly whether a magnet has a net moment or is an antiferromagnet in 158 of 184, missed measured ordered moments by 0.3 μB on average, and gave an order to 10 of 11 that really have none. Its competing phases and elements may have used any of our builds. Put on one zero, their energies agreed within 0.13 meV per atom in nine of ten, but about one magnetic run in fifty ended in another state."}, "notes": ["The moments are spins alone, and a site's is that within a sphere whose radius is about 0.4 of its atom's shortest bond.", "A label such as O3 counts that element's sites, in the structure's order.", "A U can give moments to a compound with one d electron that really has none, as it does the metal SrVO₃, and VO₂, whose ions really pair."], "caution": "Some of these results are doubtful; see the notes after them.", "structure": {"cell": {"a": 7.283, "b": 7.296, "c": 12.02, "beta": 108.91}, "sites": [["V", "4e", 0.1937, 0.2217, 0.1257], ["H", "4e", 0.0272, 0.0134, 0.3774], ["H", "4e", 0.1489, 0.5237, 0.2431], ["H", "4e", 0.3135, 0.5156, 0.0209], ["H", "4e", 0.3279, 0.1544, 0.4449], ["H", "4e", 0.4325, 0.7583, 0.3239], ["H", "4e", 0.4831, 0.7136, 0.7074], ["S", "4e", 0.261, 0.6403, 0.488], ["O", "4e", 0.0688, 0.6955, 0.4961], ["O", "4e", 0.1035, 0.0335, 0.6649], ["O", "4e", 0.1783, 0.0942, 0.2287], ["O", "4e", 0.2449, 0.096, 0.4836], ["O", "4e", 0.2612, 0.6492, 0.3664], ["O", "4e", 0.3058, 0.049, 0.0339], ["O", "4e", 0.4088, 0.7334, 0.0634], ["O", "4e", 0.4699, 0.1877, 0.7073]], "relaxed_in": "r²SCAN+U+rVV10 (U = 1 eV on V)", "starting_structure": "a measured one from the Crystallography Open Database"}, "values": {"magnetic_order": "ferromagnetic", "kind_of_order_is_decided_in_this_method": false, "net_moment_μB_per_formula_unit": 1.0, "magnetisation_T": 0.077, "site_moments_μB": {"V": 0.72, "O3": -0.13}, "list_of_orders": [{"order": "parallel spins", "energy_meV_per_magnetic_atom": 0}, {"order": "spins opposed in none of the V–V pairs at 4.69 Å, none at 5.30 Å, all at 5.79 Å, none at 5.97 Å and all at 6.95 Å", "energy_meV_per_magnetic_atom": 0.0}, {"order": "spins opposed in none of the V–V pairs at 4.69 Å, all at 5.30 Å, half at 5.79 Å, half at 5.97 Å and none at 6.95 Å", "energy_meV_per_magnetic_atom": 0.0}, {"order": "spins opposed in none of the V–V pairs at 4.69 Å, none at 5.30 Å, none at 5.79 Å, all at 5.97 Å and all at 6.95 Å", "energy_meV_per_magnetic_atom": 0.0}, {"order": "spins opposed in all of the V–V pairs at 4.69 Å, all at 5.30 Å, none at 5.79 Å, none at 5.97 Å and all at 6.95 Å", "energy_meV_per_magnetic_atom": 0.2}]}, "ground_state": {"method": "r²SCAN+U+rVV10", "program": "dft", "energy_above_hull_meV_per_atom": 2}, "notes_on_the_results": {"notes": ["By their coarse meshes of k-points, the list's energies can be several meV off.", "The lowest orders that were compared lie within 1 meV per magnetic atom of each other, so in this method the crystal would order only below about 10 K, if at all, unless other pairs of spins couple more strongly.", "The magnetic order is undecided, since the lowest states are too close to rank with confidence. One of them has opposed spins and no net moment, and the values are for another.", "This is the lowest state found from 14 collinear starts. The list's distances and energies, per V, are from rougher runs with fewer k-points, on the structure relaxed from parallel spins. In the rougher runs, an opposed order at +0.2 meV per V has a gap in r²SCAN+U+rVV10 that is 0.13 eV wider than parallel spins'. The list leaves out further states, from 0.0 up.", "The electrons with a U may settle in several states, and this is the lowest that a search found in this cell."]}}